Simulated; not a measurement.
{"formula": "Ca3Mn2Si3O12", "space_group": "I4_1/a", "property": "surface energy and band edges", "of": {"face": "(1 1 0)", "terminations": ["2 O (out of 3 O), with half a plane of O at 0.81 Å and Ca2Si2 at 1.22 Å beneath it as cut", "half a plane of O, with Ca2Si2O at 0.59 Å, O (out of 3 O) at 0.78 Å, 2 O at 0.91 Å, Mn4O4 at 1.67 Å, 2 O at 2.43 Å, 3 O at 2.58 Å, Ca2Si2O at 2.74 Å, 4 O at 3.37 Å, Ca2Si2 at 3.80 Å, 4 O at 4.24 Å, Ca2Si2O at 4.86 Å, 3 O at 5.02 Å, 2 O at 5.17 Å, Mn4O4 at 5.93 Å, 2 O at 6.69 Å, 3 O at 6.84 Å, Ca2Si2O at 7.01 Å, 4 O at 7.63 Å and Ca2Si2 at 8.06 Å beneath it as cut"]}, "method": {"name": "r²SCAN+U (U = 1.7 eV on Mn) on a slab", "program": "dft"}, "notes": ["The cut isn't flat, but goes round some atoms.", "The slab's two sides differ, so its energy and stress are their means, and any pair of numbers is in the order of the terminations.", "The slab is bare and stoichiometric. A learned potential (PET-OMat) chose its cut and starting positions, from which r²SCAN+U relaxed it, with its middle held.", "The remaining notes are on the crystal's structure and ground state.", "In our tests on oxides, the gap in r²SCAN with a U missed measured ones by 0.5 eV on average, and was about as often too wide as too narrow.", "r²SCAN+U can choose the wrong magnetic order, or give one to a crystal that really has none.", "With a U, an order of the d orbitals can distort a crystal far more than it really does."], "caution": "Some of these results are doubtful; see the notes after them.", "structure": {"origin_choice": 2, "cell": {"a": 12.058, "c": 12.099}, "sites": [["Ca", "8e", 0, 0.25, 0.3726], ["Ca", "16f", 0.1251, 0.0025, 0.7502], ["Mn", "8c", 0, 0, 0], ["Mn", "8d", 0, 0, 0.5], ["Si", "4a", 0, 0.25, 0.125], ["Si", "4b", 0, 0.25, 0.625], ["Si", "16f", 0.1251, 0.4959, 0.7588], ["O", "16f", 0.0377, 0.4478, 0.8534], ["O", "16f", 0.0411, 0.0469, 0.3337], ["O", "16f", 0.0447, 0.1528, 0.0407], ["O", "16f", 0.0501, 0.3434, 0.5386], ["O", "16f", 0.1472, 0.0424, 0.5418], ["O", "16f", 0.1658, 0.4638, 0.0583]], "relaxed_in": "r²SCAN+U (U = 1.7 eV on Mn)", "starting_structure": "a calculated one from the Materials Project", "slab": {"atoms": 240, "thickness_A": 25.6, "surface_cell": {"a": 10.45, "b": 10.45, "gamma": 109.3}}}, "values": {"mean_surface_energy_J_per_m2": null, "ionisation_energy_eV": null, "electron_affinity_eV": null}, "ground_state": {"method": "r²SCAN+U", "program": "dft", "energy_above_hull_meV_per_atom": 5, "magnetic_order": "antiferromagnetic"}, "notes_on_the_results": {"notes": ["More than 3.5 Å below the face, neighbouring atoms move 0.6 Å against each other as the slab relaxes, so it may no longer be a piece of this crystal. So its figures are unreliable, and none is given as a value.", "The cut breaks 11.6 Ca–O (2.32 to 2.57 Å), 3.9 Mn–O (1.98 to 2.04 Å) and 3.9 Si–O (1.62 to 1.67 Å) bonds per nm², for the two new faces together.", "In the slab's middle, the orbitals that have a U started from the crystal's own filling. Near its faces they went on from a thinner slab's, which had started from that too. The free atoms were slightly shaken. Some or all of the outer Mn ions ended in another filling than the crystal's. The outer ions' other fillings weren't searched, and one may lie lower.", "The remaining notes are on the crystal's structure and ground state.", "The crystal's relaxation began in space group Ia-3d with 80 atoms in the primitive cell, and didn't keep that symmetry."], "on_the_method": {"known_error": "None applies, since it gives no value."}}, "run_times": {"this_property": ["The learned potential PET-OMat, first guess at the structure, which DFT may not use (80 atoms): 20 s on 4 vCPUs (AMD EPYC).", "The learned potential PET-OMat, screening and relaxations of candidate slabs, 8 runs: from 11 s (at most 96 atoms) to 14 min (at most 200 atoms, 4 faces) on 16 vCPUs, summing to 38 min.", "r²SCAN+U single point, 24 runs (spin-polarised): from 23 s (80 atoms, 12 k-points) to 44 min (240 atoms, 9 k-points, cell with vacuum) on 16 vCPUs, summing to 3.5 h.", "r²SCAN+U single point, 5 runs (240 atoms, spin-polarised, cell with vacuum): from 39 min to 77 min (both of those: 36 k-points) on 32 vCPUs, summing to 5.0 h.", "r²SCAN+U relaxation in a fixed cell, 11 runs (spin-polarised): from 63 s (80 atoms, 12 k-points, 6 steps) to 13 min (160 atoms, 4 k-points, cell with vacuum, 12 steps) on 16 vCPUs, summing to 58 min.", "r²SCAN+U relaxation in a fixed cell, 3 runs (240 atoms, 9 k-points, spin-polarised, cell with vacuum): from 17 min (12 steps) to 29 min (10 steps) on 32 vCPUs, summing to 69 min.", "r²SCAN+U single point with band energies, 5 runs (spin-polarised): from 17 s (80 atoms, 2×2×2 k-mesh, bands at 1 k-point) to 44 min (240 atoms, 9 k-points, bands at 14 k-points, cell with vacuum) on 16 vCPUs, summing to 2.4 h.", "HSE06 single point with band energies (80 atoms, 4 k-points, bands at 2 k-points, spin-polarised): 1.7 min on 32 vCPUs (Intel Xeon).", "HSE06 single point (160 atoms, 4 k-points, spin-polarised, cell with vacuum): 8.1 h on 32 vCPUs (Intel Xeon).", "HSE06 single point, out of memory (160 atoms, 4 k-points, spin-polarised, cell with vacuum): 56 s on 16 vCPUs (AMD EPYC).", "Together these used 577 vCPU-hours.", "These runs were for 5 cuts of its faces together."]}}